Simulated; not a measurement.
{"material": "amorphous Sb₃₄Ge₁₉Se₂₄Te₂₃", "family": "selector and phase-change alloys", "design": {"base": "Sb", "second": "Ge", "second_percent": 19, "third": "Te", "third_percent": 23, "fourth": "Se", "fourth_percent": 24}, "nominal_atomic_percent": {"Ge": 19.0, "Sb": 34.0, "Se": 24.0, "Te": 23.0}, "method": "One cell of this glass, which learned potentials quenched from the melt and DFT then relaxed. One cell's values scatter about the glass's. The melts were cooled under a load, which was chosen to bring six trial glasses near their measured densities. So fast a quench leaves more disorder than a real glass has, and the composition may really crystallise or unmix. The cells were relaxed in r²SCAN+rVV10 at one k-point, without spin, first by VASP and then more tightly by our DFT code, which moved this cell's atoms by up to 0.06 Å. The density, the neighbours, the spectrum and HSE06's levels are our DFT code's, of the cells as it left them. The moduli, the formation energy and any dielectric constant are VASP's, of the cells as VASP had left them. A cell counts as relaxed if no force is over 0.15 eV/Å. A learned potential proposes how the ions follow a strain or a field, and directions in which it slides are pinned. That can leave one cell's modulus a fifth too high. The moduli are Voigt's averages, an upper bound. Neighbours are counted within 0.4 Å of the sum of their covalent radii but not across four-membered rings, and their means are over the atoms. The mean bond length averages each kind of bond's median. The formation energy is from the elements' crystals and molecules, whose runs had their own cutoff and k-meshes, with no correction. The electrons' responses are plain r²SCAN's. The spectrum is our DFT code's, of independent electrons on a 2×2×2 mesh, with the empty bands raised by HSE06's shift. Tauc's line is fitted where α is 100,000 to 400,000 per cm. The index is at 1550 nm, from that spectrum alone. The index leaves out the defects' absorption, below the Tauc gap or under 0.25 eV in r²SCAN. A nearly gapless cell's index can be a fifth from the others'. In plain r²SCAN this cell's gap is 0.35 eV at Γ, but 0.04 eV on the spectrum's mesh, so a gap at Γ overstates its band gap.", "check_against_measurements": {"summary": "Against measurements on chalcogenide films and glasses, this method's mean error, and its root-mean-square error in a change, were: density 3% low and 4% (32 cases, and 1 with no value); Young's modulus 14% low and 20% (32 cases); index 7% high and 11% (18 cases); dielectric constant κ 4% high and 24% (8 cases, and 2 with no value); Tauc gap 22% low and 29% (27 cases). Over amorphous materials of all sorts, they were 1% high and 2% for 50 bond lengths, and 1% high and 13% for 53 coordination numbers. Between like materials the Tauc gap did no better than predicting no change. There were too few cases to judge dielectric constant κ. No formation energy or thermal conductivity was compared. The check didn't have our DFT code's relaxation, spectra and levels, so the errors with those are untested.", "properties": {"density": {"bar": "met", "least_change_taken_as_resolved": "10%"}, "Young's modulus": {"bar": "missed, with an error in a change of 20%, against a bar of 13% and 44% for predicting no change", "least_change_taken_as_resolved": "22%"}, "refractive index": {"bar": "missed, with an error in a change of 11%, against a bar of 3.5% and 22% for predicting no change", "least_change_taken_as_resolved": "13%"}, "mean bond length": {"bar": "missed, with an error in a change of 2.7% among films, against a bar of 2% and 22% for predicting no change", "least_change_taken_as_resolved": "4%"}, "mean coordination number": {"bar": "missed, with an error in a change of 13% (15% among films), against a bar of 10% and 69% for predicting no change", "least_change_taken_as_resolved": "17%"}}, "failed": {"Tauc gap, between like materials": "an error in a change of 29%, against a bar of 9% and 24% for predicting no change"}}, "atoms_in_the_cell": {"Ge": 19, "Sb": 34, "Se": 24, "Te": 23}, "density_g_per_cm3": 5.47, "youngs_modulus_gpa": null, "mean_coordination": 2.76, "mean_bond_length_angstrom": 2.685, "formation_energy_ev_per_atom": -0.016, "refractive_index": 4.314, "tauc_gap_ev": 0.721, "bulk_modulus_gpa": null, "shear_modulus_gpa": null, "hse06_gap_between_levels_at_gamma_ev": 0.493, "failures": ["It gave no response to a field. As VASP had left it, its gap in r²SCAN is under 0.25 eV, which is too narrow for a finite field."], "structure_from_the_learned_potential": {"cubic_cell_side_angstrom": 14.527, "positions_angstrom": {"Ge": [[7.577, 1.474, 0.619], [3.028, 4.914, 10.51], [3.067, 7.508, 12.579], [11.985, 11.804, 7.073], [8.776, 12.208, 9.164], [1.387, 11.145, 2.804], [8.746, 10.045, 7.538], [11.41, 0.718, 6.189], [3.786, 1.699, 8.017], [4.122, 0.279, 2.884], [10.656, 7.103, 7.123], [6.433, 9.72, 1.483], [14.467, 13.068, 13.163], [4.177, 14.112, 6.706], [9.018, 11.73, 0.294], [0.899, 4.129, 13.411], [10.909, 13.241, 12.117], [11.066, 2.647, 7.641], [0.495, 6.386, 1.519]], "Sb": [[14.515, 2.953, 9.831], [13.192, 12.434, 1.002], [11.111, 5.346, 0.82], [12.952, 7.533, 0.21], [12.479, 12.305, 4.407], [5.016, 3.129, 14.011], [0.079, 11.808, 10.782], [13.913, 9.881, 4.101], [4.045, 11.425, 14.048], [1.32, 3.681, 4.74], [11.284, 3.813, 12.825], [6.25, 4.394, 8.649], [13.588, 5.178, 11.766], [9.893, 5.321, 10.78], [11.821, 9.437, 9.724], [7.235, 12.203, 12.819], [0.319, 6.537, 7.528], [8.452, 6.334, 0.046], [12.338, 1.443, 3.788], [4.339, 6.884, 7.113], [8.105, 0.923, 8.159], [6.849, 7.674, 5.164], [8.697, 3.644, 7.074], [3.645, 13.599, 11.115], [2.125, 12.317, 6.398], [1.614, 7.552, 3.702], [0.196, 14.057, 5.052], [9.412, 6.842, 3.637], [14.027, 4.056, 2.432], [11.612, 0.346, 1.12], [2.126, 4.036, 8.089], [12.21, 6.609, 9.241], [8.024, 2.683, 4.439], [4.822, 10.466, 7.381]], "Se": [[3.252, 11.247, 4.277], [13.643, 10.166, 7.979], [10.781, 5.499, 5.368], [13.118, 3.78, 7.654], [8.816, 14.322, 12.394], [4.835, 5.913, 11.705], [7.003, 10.328, 5.794], [11.088, 11.349, 13.643], [11.231, 12.437, 9.911], [1.507, 6.743, 10.736], [10.29, 2.94, 3.101], [14.156, 6.337, 4.95], [5.463, 8.105, 2.919], [9.376, 14.081, 6.224], [8.801, 9.738, 1.656], [8.04, 10.665, 10.928], [5.554, 11.914, 1.688], [7.477, 5.047, 3.373], [12.23, 8.998, 2.271], [2.319, 5.757, 14.525], [2.758, 1.469, 4.673], [0.428, 2.491, 0.558], [2.333, 2.977, 11.884], [5.776, 0.685, 13.586]], "Te": [[2.091, 8.6, 6.952], [13.636, 9.373, 11.834], [2.747, 10.897, 10.965], [1.727, 0.005, 9.341], [5.829, 9.135, 13.559], [9.259, 13.593, 2.109], [8.298, 7.462, 8.224], [10.258, 1.671, 9.888], [5.502, 2.039, 10.08], [5.312, 3.29, 6.259], [7.774, 3.809, 13.357], [5.324, 8.505, 9.29], [12.84, 0.469, 12.389], [2.246, 14.22, 13.596], [13.295, 14.257, 7.697], [10.628, 9.382, 5.784], [1.924, 9.87, 0.582], [5.658, 12.847, 8.579], [5.557, 2.575, 2.258], [9.205, 7.632, 12.215], [5.916, 14.061, 4.782], [3.426, 5.414, 4.04], [1.009, 13.669, 2.198]]}}, "structure_relaxed_by_dft": {"cubic_cell_side_angstrom": 14.646, "positions_angstrom": {"Ge": [[7.758, 1.57, 0.655], [2.896, 5.041, 10.764], [3.092, 7.524, 12.913], [11.943, 11.739, 7.126], [8.912, 12.362, 9.108], [1.387, 11.243, 2.784], [8.709, 10.041, 7.565], [11.501, 0.806, 6.184], [3.819, 1.704, 7.968], [4.164, 0.393, 2.703], [10.702, 7.153, 7.218], [6.51, 9.764, 1.397], [14.57, 13.173, 13.262], [4.197, 14.178, 6.63], [9.053, 11.811, 0.22], [0.845, 4.192, 13.591], [11.0, 13.322, 12.191], [11.268, 2.787, 7.632], [0.563, 6.41, 1.703]], "Sb": [[14.6, 3.059, 9.983], [13.339, 12.505, 0.986], [11.284, 5.36, 0.719], [13.19, 7.587, 0.313], [12.644, 12.245, 4.529], [5.112, 3.14, 14.109], [0.121, 11.919, 10.864], [14.074, 9.876, 4.056], [4.058, 11.517, 14.204], [1.357, 3.596, 4.742], [11.404, 3.885, 12.885], [6.119, 4.544, 8.655], [13.718, 5.304, 11.844], [9.933, 5.436, 10.862], [11.845, 9.464, 9.932], [7.303, 12.372, 12.845], [0.227, 6.443, 7.609], [8.586, 6.373, 0.03], [12.429, 1.436, 3.725], [4.436, 6.88, 7.391], [8.294, 1.136, 8.359], [6.931, 7.566, 4.993], [8.904, 3.844, 7.167], [3.613, 13.852, 11.172], [2.088, 12.411, 6.473], [1.763, 7.565, 3.923], [0.127, 14.106, 5.157], [9.502, 6.932, 3.651], [14.155, 4.084, 2.508], [11.663, 0.249, 1.17], [2.152, 4.172, 8.343], [12.231, 6.642, 9.391], [8.254, 2.675, 4.612], [4.874, 10.486, 7.485]], "Se": [[3.161, 11.24, 4.387], [13.6, 10.147, 8.121], [10.893, 5.598, 5.418], [13.447, 3.693, 7.581], [8.93, 14.436, 12.442], [4.802, 5.963, 11.864], [6.962, 10.289, 5.806], [11.135, 11.433, 13.724], [11.311, 12.518, 10.002], [1.467, 6.929, 11.066], [10.425, 2.998, 3.134], [14.328, 6.359, 5.011], [5.585, 8.053, 2.751], [9.315, 14.539, 6.185], [8.885, 9.766, 1.504], [8.015, 10.867, 10.89], [5.631, 11.936, 1.709], [7.653, 5.043, 3.418], [12.305, 9.034, 2.304], [2.343, 5.715, 0.154], [2.823, 1.47, 4.558], [0.24, 2.527, 0.542], [2.278, 3.019, 12.058], [5.938, 0.711, 13.784]], "Te": [[2.104, 8.499, 7.21], [13.75, 9.579, 12.006], [2.831, 11.114, 11.049], [1.782, 0.15, 9.301], [5.863, 9.309, 13.56], [9.267, 13.653, 2.078], [8.292, 7.422, 8.229], [10.573, 1.741, 9.906], [5.342, 2.236, 10.13], [5.507, 3.172, 6.282], [7.836, 3.9, 13.404], [5.409, 8.6, 9.496], [12.922, 0.431, 12.456], [2.206, 14.398, 13.644], [13.26, 14.266, 7.712], [10.644, 9.4, 5.832], [1.995, 9.893, 0.625], [5.711, 12.967, 8.486], [5.644, 2.677, 2.237], [9.321, 7.737, 12.359], [5.874, 14.209, 4.657], [3.488, 5.37, 4.263], [0.998, 13.768, 2.225]]}}, "structure_as_vasp_had_left_it": {"cubic_cell_side_angstrom": 14.655, "positions_angstrom": {"Ge": [[7.798, 1.537, 0.617], [2.912, 5.031, 10.754], [3.089, 7.541, 12.9], [11.951, 11.75, 7.135], [8.906, 12.372, 9.124], [1.378, 11.254, 2.783], [8.727, 10.046, 7.579], [11.503, 0.815, 6.196], [3.807, 1.716, 7.978], [4.166, 0.385, 2.7], [10.718, 7.149, 7.215], [6.497, 9.78, 1.414], [14.59, 13.167, 13.272], [4.188, 14.203, 6.628], [9.056, 11.814, 0.233], [0.861, 4.199, 13.596], [11.002, 13.316, 12.208], [11.263, 2.786, 7.664], [0.556, 6.422, 1.699]], "Sb": [[14.611, 3.049, 10.004], [13.345, 12.502, 0.989], [11.277, 5.358, 0.743], [13.18, 7.589, 0.308], [12.638, 12.263, 4.524], [5.123, 3.155, 14.129], [0.128, 11.916, 10.865], [14.072, 9.882, 4.063], [4.049, 11.526, 14.19], [1.347, 3.603, 4.755], [11.416, 3.879, 12.906], [6.132, 4.548, 8.654], [13.732, 5.31, 11.854], [9.953, 5.428, 10.87], [11.853, 9.472, 9.94], [7.295, 12.369, 12.87], [0.238, 6.46, 7.62], [8.58, 6.384, 0.018], [12.437, 1.462, 3.735], [4.455, 6.894, 7.358], [8.278, 1.134, 8.371], [6.955, 7.574, 5.002], [8.898, 3.849, 7.179], [3.639, 13.838, 11.168], [2.08, 12.427, 6.473], [1.759, 7.581, 3.922], [0.118, 14.131, 5.152], [9.529, 6.91, 3.633], [14.158, 4.086, 2.503], [11.684, 0.263, 1.166], [2.145, 4.149, 8.333], [12.255, 6.648, 9.391], [8.243, 2.665, 4.622], [4.878, 10.503, 7.469]], "Se": [[3.158, 11.254, 4.384], [13.618, 10.158, 8.133], [10.91, 5.583, 5.42], [13.438, 3.715, 7.622], [8.93, 14.435, 12.459], [4.806, 5.978, 11.861], [6.984, 10.303, 5.813], [11.139, 11.425, 13.744], [11.312, 12.521, 10.011], [1.465, 6.913, 11.05], [10.405, 2.986, 3.12], [14.333, 6.368, 5.019], [5.57, 8.078, 2.781], [9.313, 14.553, 6.19], [8.876, 9.781, 1.535], [8.011, 10.87, 10.905], [5.622, 11.963, 1.696], [7.649, 5.053, 3.431], [12.303, 9.054, 2.298], [2.347, 5.733, 0.153], [2.826, 1.477, 4.557], [0.25, 2.53, 0.538], [2.3, 3.015, 12.068], [5.939, 0.723, 13.764]], "Te": [[2.117, 8.519, 7.2], [13.762, 9.575, 12.021], [2.837, 11.094, 11.057], [1.785, 0.132, 9.318], [5.869, 9.298, 13.583], [9.269, 13.682, 2.073], [8.306, 7.42, 8.241], [10.551, 1.744, 9.94], [5.355, 2.225, 10.132], [5.5, 3.181, 6.276], [7.843, 3.909, 13.386], [5.428, 8.614, 9.479], [12.926, 0.422, 12.477], [2.225, 14.389, 13.654], [13.268, 14.282, 7.723], [10.657, 9.402, 5.833], [1.978, 9.907, 0.616], [5.707, 12.986, 8.489], [5.7, 2.644, 2.239], [9.354, 7.746, 12.361], [5.876, 14.204, 4.658], [3.487, 5.376, 4.268], [0.996, 13.786, 2.229]]}}, "notes_on_the_results": {"why_null": "Values of youngs_modulus_gpa, bulk_modulus_gpa and shear_modulus_gpa that aren't known to be sound are left out."}, "run_times": ["melt and quench on a learned NEP in LAMMPS, and an anneal on PET-MAD-S 1.6, 6 runs (100 atoms): 847 to 1,179 s each on 4 vCPUs (AMD EPYC).", "r²SCAN+rVV10 relaxation in our DFT code, 6 runs (100 atoms): 104 to 301 s each on 8 vCPUs (AMD EPYC).", "r²SCAN optical spectrum and HSE06 levels in our DFT code, 6 runs (100 atoms): 123 to 318 s each on 16 vCPUs (AMD EPYC, Intel Xeon)."]}